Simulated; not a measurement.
{"formula": "KPbVBr6", "space_group": "P-31c", "property": "band gap", "method": {"name": "HSE06, without phonons or spin–orbit coupling, but for the values that name the coupling", "program": "dft", "known_error": "In our tests on 44 magnetic insulators of 3d metals, HSE06 missed the measured gap, mostly an edge of absorption, by 0.7 eV on average, and was usually too wide."}, "notes": ["HSE06's band edges were sought on its k-mesh, at points where the ground state's bands lie at or near their edges, and where its own levels pointed to a narrower gap. So a place that symmetry doesn't fix is usually taken from those bands, and is only rough.", "HSE06 can hold up moments and open a false gap in a compound that is really a metal, as many with one d electron or a mixed valence are.", "That is with the moments along c, and is only an estimate, since a magnet's band edges may be other states in the two methods.", "Coordinates of k are in the reciprocal axes of the conventional cell.", "The remaining notes are on the crystal's structure and ground state.", "r²SCAN+U+rVV10 can choose the wrong magnetic order, or give one to a crystal that really has none."], "caution": "The crystal's structure or ground state is in some doubt; see the notes after the results.", "structure": {"cell": {"a": 7.341, "c": 12.962}, "sites": [["K", "2b", 0, 0, 0], ["Pb", "2c", "1/3", "2/3", 0.25], ["V", "2d", "2/3", "1/3", 0.25], ["Br", "12i", 0.0464, 0.3887, 0.6341]], "relaxed_in": "r²SCAN+U+rVV10 (U = 1 eV on V)", "starting_structure": "a calculated one from the Alexandria database"}, "values": {"band_gap_eV": 2.25, "gap_type": "direct", "valence_top_at": "near k = (0.33, 0.33, 0.25)", "conduction_bottom_at": "near k = (0.33, 0.33, 0.25)", "least_direct_gap_eV": 2.25, "band_gap_with_spin_orbit_eV": 2.16, "sizes_of_the_largest_moments_within_atomic_spheres_μB": {"V": 1.85}}, "ground_state": {"method": "r²SCAN+U+rVV10", "program": "dft", "energy_above_hull_meV_per_atom": 45, "band_gap_eV": 1.16, "band_gap_with_spin_orbit_eV": 1.07, "magnetic_order": "ferromagnetic", "kind_of_order_is_decided_in_this_method": false}, "notes_on_the_results": {"notes": ["Both edges belong to the majority spin.", "The gap with spin–orbit coupling is HSE06's, less the 0.09 eV that the coupling takes from the gap in r²SCAN+U+rVV10 on this structure.", "The remaining notes are on the crystal's structure and ground state.", "The magnetic order is undecided, since the lowest states are too close to rank with confidence. The spins lie 7.3 Å or more apart and hardly couple, so they would be paramagnetic at all but the lowest temperatures."]}, "run_times": {"this_property": ["HSE06 single point with band energies (18 atoms, 18 k-points, bands at 5 k-points, spin-polarised): 2.1 min on 16 vCPUs (Intel Xeon)."]}}